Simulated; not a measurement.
{"formula": "InAsTe3", "space_group": "P2_1/m", "property": "Seebeck coefficient against doping and temperature", "of": {"carriers": "electrons"}, "method": {"name": "Boltzmann equation at a constant relaxation time, on HSE06's bands with spin–orbit coupling, as our own script fitted them to its levels and r²SCAN's", "program": "The DFT code and BoltzTraP2 26.3.1", "known_error": "In our tests on five undoped semimetals at 300 K, it had the wrong sign in two, and missed the measured coefficients by 8 to 79 μV/K, while it gave another, Fe₂VAl, a false gap of about 1 eV. In later tests with the DFT code on ScAs and WSi₂, whose bands overlap by over 1 eV, it had the right signs, and missed their small coefficients by up to 7 μV/K. In our tests on 16 doped crystals with gaps under 1 eV in r²SCAN, it missed 66 measured coefficients by 20 μV/K in the median, and nine in ten by under 70. Our checks add no k-points between the lines that a note describes, so a value can occasionally be off by several times what they show, above all where many bands cross near an edge, as in a supercell."}, "notes": ["The undoped values hang on the gap, and the coefficient above all on the assumption that electrons and holes have the same relaxation time.", "Each mass is that of one parabolic band with as many electrons and the same conductivity or Seebeck coefficient. Those are of the electrons alone, and count the undoped crystal's own among them.", "The values without an axis are for grains of all orientations side by side. In so low a symmetry the axes are the conductivity's principal ones, which are found anew at each doping and temperature.", "While one sign of carrier conducts, the coefficient depends on how the relaxation time changes with energy, and not on its length. The second set of values has scattering in proportion to the density of states, which in doped crystals missed measurements by more, nearly always falling short, and sometimes had the wrong sign.", "Doping only moves the Fermi level in the static crystal's bands, which is crude at 10²¹ per cm³. Phonon drag and polarons are left out, and whether the crystal can be so doped or so heated isn't calculated."], "caution": "Some of these results are doubtful; see the notes after them.", "values": {"net_doping_per_cm3": [1e+18, 1e+19, 1e+20, 1e+21], "seebeck_coefficient_microvolt_per_K": {"300 K": [-97, -126, -56, null], "600 K": [-63, -99, -107, null], "900 K": [-88, -100, -140, null]}, "seebeck_coefficient_with_scattering_by_density_of_states_microvolt_per_K": {"300 K": [-189, -97, 8, null], "600 K": [-121, -105, -16, null], "900 K": [-91, -86, -43, null]}, "seebeck_coefficient_by_axis_microvolt_per_K": {"best conducting": {"300 K": [-148, -131, -52, null], "600 K": [-100, -123, -100, null], "900 K": [-107, -116, -134, null]}, "second": {"300 K": [-103, -123, -58, null], "600 K": [-82, -110, -109, null], "900 K": [-113, -123, -147, null]}, "third": {"300 K": [109, -111, -76, null], "600 K": [116, 35, -133, null], "900 K": [38, 10, -149, null]}}, "conductivity_over_relaxation_time_1e18_per_ohm_m_s": {"300 K": [0.46, 1.5, 13, null], "600 K": [2.6, 3.0, 12, null], "900 K": [6.4, 6.7, 13, null]}, "conductivity_over_relaxation_time_by_axis_1e18_per_ohm_m_s": {"best conducting": {"300 K": [0.69, 2.5, 21, null], "600 K": [4.0, 4.9, 21, null], "900 K": [10, 11, 21, null]}, "second": {"300 K": [0.5, 1.7, 13, null], "600 K": [2.7, 3.1, 13, null], "900 K": [6.4, 6.8, 14, null]}, "third": {"300 K": [0.19, 0.42, 3.5, null], "600 K": [1.1, 1.1, 3.8, null], "900 K": [2.8, 2.8, 4.7, null]}}, "undoped_seebeck_coefficient_microvolt_per_K": {"300 K": -50, "600 K": -58, "900 K": -86}, "undoped_seebeck_coefficient_with_scattering_by_density_of_states_microvolt_per_K": {"300 K": -201, "600 K": -123, "900 K": -91}, "undoped_seebeck_coefficient_by_axis_microvolt_per_K": {"best conducting": {"300 K": -118, "600 K": -96, "900 K": -106}, "second": {"300 K": -55, "600 K": -78, "900 K": -112}, "third": {"300 K": 176, "600 K": 124, "900 K": 41}}, "undoped_conductivity_over_relaxation_time_1e18_per_ohm_m_s": {"300 K": 0.41, "600 K": 2.6, "900 K": 6.4}, "undoped_conductivity_over_relaxation_time_by_axis_1e18_per_ohm_m_s": {"best conducting": {"300 K": 0.59, "600 K": 4.0, "900 K": 9.9}, "second": {"300 K": 0.45, "600 K": 2.6, "900 K": 6.4}, "third": {"300 K": 0.19, "600 K": 1.1, "900 K": 2.8}}, "undoped_carriers_of_each_sign_per_cm3": {"300 K": 2e+18, "600 K": 1.4e+19, "900 K": 4.1e+19}, "fermi_level_above_the_conduction_band_bottom_eV": {"300 K": [0.0, 0.06, 0.27, null], "600 K": [0.05, 0.07, 0.25, null], "900 K": [0.1, 0.12, 0.23, null]}, "conductivity_mass_in_electron_masses": {"300 K": [0.19, 0.19, 0.22, null], "600 K": [0.2, 0.2, 0.23, null], "900 K": [0.22, 0.22, 0.24, null]}, "seebeck_mass_in_electron_masses": {"300 K": [0.24, 0.24, 0.41, null], "600 K": [0.27, 0.28, 0.42, null], "900 K": [0.38, 0.39, 0.48, null]}, "highest_power_factor_over_relaxation_time_1e10_W_per_m_K2_s": {"300 K": 5.8, "600 K": 23, "900 K": 47}, "doping_at_that_power_factor_per_cm3": {"300 K": 5e+20, "600 K": 5e+20, "900 K": 6e+20}, "seebeck_coefficient_at_that_power_factor_microvolt_per_K": {"300 K": -34, "600 K": -67, "900 K": -92}, "with_a_coefficient_of_at_least_100_microvolt_per_K": {"highest_power_factor_over_relaxation_time_1e10_W_per_m_K2_s": {"300 K": 2.5, "600 K": 16, "900 K": 45}, "doping_at_that_power_factor_per_cm3": {"300 K": 1e+19, "600 K": 1e+20, "900 K": 4e+20}, "seebeck_coefficient_at_that_power_factor_microvolt_per_K": {"300 K": -110, "600 K": -101, "900 K": -101}}, "gap_of_these_bands_eV": 0.09}, "structure": {"cell": {"a": 7.06, "b": 4.163, "c": 10.237, "beta": 90.63}, "sites": [["In", "2e", 0.086, 0.25, 0.3245], ["As", "2e", 0.4047, 0.25, 0.702], ["Te", "2e", 0.0841, 0.25, 0.8425], ["Te", "2e", 0.4321, 0.25, 0.1567], ["Te", "2e", 0.7456, 0.25, 0.4979]], "relaxed_in": "r²SCAN+rVV10", "starting_structure": "a calculated one from the Alexandria database"}, "ground_state": {"method": "r²SCAN+rVV10", "program": "dft", "energy_above_hull_meV_per_atom": 25, "magnetic_order": "none"}, "notes_on_the_results": {"notes": ["The bands are r²SCAN's, corrected by a fit to HSE06's own levels at 50 k-points. Near the edges the fit misses a point that is left out of it by about 7 meV, on average.", "The bands have a gap of 0.09 eV, against an overlap of 0.07 eV in r²SCAN with spin–orbit coupling. A narrow gap or an overlap can change much with the method, and these results with it. HSE06 was made self-consistent on a thin k-mesh, which can widen a narrow gap by about 0.05 eV.", "Within 0.3 eV of their bottom, the conduction bands have minima at the zone-boundary point k = (0.5, 0, 0) (one valley) and at the zone-boundary point k = (0.5, 0.5, −0.5) (one valley, shared by 2 bands, 0.25 eV higher). Here k is in the reciprocal axes of the conventional cell. Valleys with a barrier of under 15 meV between them count as one. Where two bands cross, the interpolation can make the crossing look like a valley.", "The sums count the calculated bands' states within 1.2 eV of the band edges, with BoltzTraP2's limit on the Fermi function's argument (fd._FD_XMAX) set to 60. For the second set, our script finds the mean squared velocity at each energy in bins of 0.005 meV, on up to eight randomly shifted k-meshes.", "BoltzTraP2 interpolated the bands from 1,641 k-points that symmetry leaves distinct, and misses further points near the edges by about 2 meV. The crystal's lattice planes lie up to 10.2 Å apart, so each k-point near a band edge was put on a line of 12 across the zone, at right angles to those planes. As a check, the sums were repeated with lines of half as many, and with a Fourier series that is smoother from one line to the next, and on a coarser mesh of the interpolated bands, each time with other random shifts. That changes the given tables of Seebeck coefficients and conductivities by 2% or less, with a coefficient's size taken as at least 86 μV/K and at most 500.", "If the real crystal has a gap, even HSE06 may leave it too narrow or closed, since the structure was relaxed without one, which can move the bonds that set it.", "The undoped crystal's own electrons and holes change the coefficient by 10 μV/K or more up to 10¹⁸ per cm³ at 300 K, up to 10¹⁹ at 600 K and up to 10²⁰ at 900 K, and the second set's often at heavier doping and lower temperature too. Those values hang on the gap, and on giving electrons and holes the same relaxation time.", "A null Seebeck coefficient at one doping is where the Fermi level would lie over 0.5 eV beyond the gap, which wasn't calculated.", "The highest power factor is sought among the dopings of 10¹⁷ to 10²¹ per cm³ that give the coefficient the carriers' own sign, and leave the Fermi level within 0.5 eV of the gap. At 300, 600 and 900 K it is still rising at one of those limits. At 300, 600 and 900 K its coefficient is under 100 μV/K in size, so the carriers' own conduction of heat would leave a poor thermoelectric.", "The remaining notes are on the crystal's structure and ground state.", "The ground state's bands, in r²SCAN+rVV10, touch or overlap only slightly, and that functional can close a real gap."]}, "run_times": {"this_property": ["r²SCAN single point, 2 runs (10 atoms): 14 s (36 k-points) and 34 s (126 k-points) on 4 vCPUs (Intel Xeon).", "r²SCAN single point with band energies, 3 runs (10 atoms, 72 k-points): from 7 s (bands at 17 k-points) to 66 s (bands at 151 k-points) on 4 vCPUs, summing to 1.8 min.", "r²SCAN+SOC single point with band energies, 23 runs (10 atoms, 60 k-points): from 21 s (bands at 8 k-points) to 4.6 min (bands at 101 k-points) on 16 vCPUs, summing to 27 min.", "Gaussian-process model of a hybrid's correction to the bands, 4 runs: 3 to 4 s each on 4 vCPUs (AMD EPYC), summing to 14 s.", "HSE06+SOC single point with band energies, 4 runs (10 atoms, 18 k-points, light settings): from 88 s (bands at 9 k-points) to 1.8 min (bands at 12 k-points) on 32 vCPUs (AMD EPYC), summing to 6.5 min.", "BoltzTraP2, band interpolation and Boltzmann transport, 4 runs (10 atoms, 8 bands): from 36 s to 70 s (both of those: 1,641 irreducible k-points) on 4 vCPUs (AMD EPYC), summing to 3.8 min.", "BoltzTraP2, band interpolation and search for valleys (10 atoms, 8 bands, 642 irreducible k-points): 20 s on 4 vCPUs (AMD EPYC).", "Together these used 11 vCPU-hours."]}}